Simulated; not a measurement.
{"material": "amorphous La₂O₃", "defect": "Ce in place of La", "method": "These results are calculated by density functional theory, in the hybrid HSE06 unless a key names another functional. The film is modelled by 6 periodic cells, with no surface, which were chosen from 9 for a low energy and a wide gap. First the learned potential PET-MAD-S 1.6 quenched them from the melt at about 400 K/ps, with springs to keep hot anions from pairing. r²SCAN then aged each by keeping whichever of over 100 local disturbances lowered it, and r²SCAN+rVV10 relaxed it to zero stress. Plain r²SCAN then relaxed its atoms once more. Each site is a random La atom of a cell. The film only relaxes about the defect, and isn't melted or annealed with it, so an impurity that was there during growth may be bonded otherwise. Our plane-wave PAW DFT code relaxed each charge at fixed volume and spin, first in r²SCAN (500 eV) from distorted starts and from the neighbouring charges' structures, and then in HSE06 (450 eV) from the best of those, at Γ. Spin–orbit coupling and zero-point motion are left out. Charged cells have Kumagai and Oba's correction, and vertical levels that of Gake et al., both in our own code, with the film's dielectric constants from perturbation theory in r²SCAN, at Γ in one to three of its cells.", "known_error": "In our tests, mostly on vacancies, H and main-group guests in oxides and nitrides, a site's thermodynamic level in HSE06 moved by 0.05 eV in VASP at the same structures (root mean square), by 0.2 in a cell four times as large, and by 0.2 with 60% more starts, which moved a mean of six sites by 0.1. Most hardly moved, and a few by 1 eV or more. Those starts moved HSE06's vertical levels by 0.4 eV, and formation energies in both HSE06 and r²SCAN by 0.2, apart from two sites in Si₃N₄. Where we compared them, HSE06's gaps of such cells lay from about 1.5 eV under measured ones (SiO₂ and AlN) to about 1 over (Nb₂O₅), so whether a level near an edge is in a real film's gap isn't settled.", "check_against_measurements": "In HSE06, eleven vertical levels in amorphous oxides were 0.9 eV from measured absorption, photoemission and detrapping energies (root mean square), which misses our bar of 0.6, though an absorption also has the attraction that these leave out. The error in a change was 1.2 eV, against 2.1 for predicting none. HSE06's thermodynamic levels in two silicate glasses failed against redox potentials in melts: under 80% of pairs were in order, and changes were worse than predicting none. A melt compensates each charge and these cells don't, and the errors follow the defect's charge, by about 1 eV for each unit.", "definitions": "A level is the Fermi level at which two relaxed charges are equal in energy, whatever barrier lies between them. A vertical level keeps the atoms of its first charge, and has no attraction between electron and hole. Each method's edges are its own highest filled and lowest empty levels of the same cell with nothing added. They can be tail states, and they and the film's own traps can lie on the miscoordinated atoms that a fast quench leaves. U is the level at which a charge gains an electron less that at which it loses one. It is given only at sites where every carrier is on or beside the defect, and the spin on the Ce changes in both steps with no bond between anions made or broken, so its mean needn't be the difference of the mean levels. A carrier counts as spread if under about half of it lies in a sphere of 15 atoms' volume. So small a cell can't hold a shallow, hydrogen-like state. A state with no unpaired electron is spin-restricted. Each method has its own state of each charge, which is the lowest that it found, except that one with a spread carrier has to be 0.7 eV lower to count, and one with a carrier trapped elsewhere 0.5 eV. Charges that weren't tried can be lower, as the film itself can trap further carriers. A bond is any contact within 0.45 Å of the covalent radii's sum that no third atom bridges at over 80°. Formation energies have the Fermi level at the method's own valence edge, and exchange atoms with fcc Ce and double hcp La. They leave out what the glass itself gained, where undoing the defect shows a gain. If the Ce held all the change, its formal valence would be the charge plus 3. An atom's spin or share is that in its Voronoi cell.", "charges_tried": ["+1", "0", "−1"], "site": "3 of 6", "place_angstrom": [6.61, 9.13, 8.41], "bonds_of_the_La_that_was_there_in_r2scan": "O at 2.28, O at 2.33, O at 2.37, O at 2.40, O at 2.64 Å", "the_host_cells_atoms_by_number_of_bonds_in_r2scan": {"La": {"5": 4, "6": 26, "7": 11, "8": 1}, "O": {"3": 3, "4": 49, "5": 10, "6": 1}}, "structure_before_relaxing_made_from_the_r2scan_host": {"lattice_angstrom": [[12.016, 0.162, -0.108], [0.164, 12.496, -0.089], [-0.107, -0.09, 12.37]], "positions_angstrom": {"La1": [8.09, 1.04, 2.44], "La2": [10.42, 8.41, 5.29], "La3": [-0.1, 2.39, 2.33], "La4": [3.98, 11.62, 10.92], "La5": [6.99, 3.82, 8.95], "La6": [6.84, 1.63, 11.67], "La7": [10.46, 0.33, 5.22], "La8": [6.87, 6.96, 11.58], "La9": [8.24, 8.17, 2.29], "La10": [6.95, 2.65, 5.37], "La11": [9.88, 7.03, 9.17], "La12": [1.73, 8.96, 7.64], "La13": [0.61, 5.46, 6.5], "La14": [4.09, 5.59, 7.23], "La15": [5.44, 10.59, 2.0], "La16": [4.31, 4.54, 11.42], "La17": [10.5, 10.83, 1.85], "La18": [5.06, 8.24, 4.88], "La19": [2.74, 5.06, 3.24], "La20": [1.53, 2.1, 5.25], "La21": [10.28, 0.56, 11.14], "La22": [1.36, 2.12, 11.33], "La23": [0.82, 9.83, 11.17], "La24": [10.09, 4.97, 3.71], "La25": [1.81, 8.53, 3.94], "La26": [10.39, 3.1, 8.25], "La27": [7.29, 0.26, 8.06], "La28": [10.23, 10.38, 8.37], "La29": [7.69, 10.49, 11.68], "La30": [0.91, -0.04, 8.38], "La31": [4.17, 1.62, 1.96], "La32": [3.94, 2.12, 8.11], "La33": [3.46, 7.8, 0.71], "La34": [1.84, 11.6, 1.88], "La35": [6.62, 4.45, 1.97], "La36": [7.77, 6.21, 6.21], "La37": [7.89, 10.69, 4.97], "La38": [4.38, 11.75, 5.57], "La39": [9.56, 4.2, 12.11], "La40": [11.58, 7.22, 1.03], "La41": [1.01, 6.06, 10.17], "O42": [9.82, 9.05, 0.65], "O43": [1.26, 7.61, 11.94], "O44": [11.86, 8.51, 9.18], "O45": [8.92, 2.59, 10.29], "O46": [5.72, 7.41, 7.06], "O47": [6.34, 10.86, 6.94], "O48": [0.58, 9.56, 2.28], "O49": [10.22, 6.06, 5.81], "O50": [6.15, 2.35, 3.12], "O51": [3.91, 8.79, 2.81], "O52": [0.32, 0.38, 3.64], "O53": [2.62, 3.73, 6.58], "O54": [11.26, 2.4, 12.38], "O55": [11.62, 11.53, 9.78], "O56": [3.37, 6.47, 4.98], "O57": [8.02, 0.51, 4.67], "O58": [4.53, 4.22, 9.1], "O59": [2.13, 6.62, 8.14], "O60": [2.72, 0.95, 9.76], "O61": [5.93, 1.59, 9.54], "O62": [8.09, 8.43, 10.17], "O63": [5.25, 2.86, 0.33], "O64": [6.81, 4.64, 11.18], "O65": [5.87, 10.48, 10.16], "O66": [5.72, 10.38, 4.26], "O67": [11.59, 5.16, 8.44], "O68": [8.32, 2.35, 7.31], "O69": [7.88, 10.73, 2.4], "O70": [11.08, 4.86, 1.6], "O71": [0.34, 4.13, 4.52], "O72": [11.8, 1.82, 9.55], "O73": [8.12, 6.11, 1.14], "O74": [1.67, 6.81, 2.33], "O75": [3.26, 9.58, 5.79], "O76": [7.74, 4.77, 4.2], "O77": [6.17, 4.46, 6.73], "O78": [0.59, 7.74, 5.82], "O79": [8.89, 12.37, 12.69], "O80": [10.71, 6.13, 11.22], "O81": [5.46, 1.21, 6.56], "O82": [3.86, 12.18, 3.16], "O83": [8.54, 5.4, 8.36], "O84": [1.99, 4.29, 11.29], "O85": [2.57, 0.61, 6.73], "O86": [9.27, 11.73, 6.82], "O87": [14.35, 10.63, 9.37], "O88": [2.57, 0.74, 0.43], "O89": [5.75, -0.14, 0.42], "O90": [3.02, 10.16, 12.54], "O91": [4.43, 5.47, 1.65], "O92": [7.6, 8.12, 4.58], "O93": [12.02, 11.83, 0.25], "O94": [8.65, 11.66, 9.81], "O95": [4.6, 6.82, 11.29], "O96": [10.21, 10.54, 4.2], "O97": [9.96, 2.22, 3.42], "O98": [6.44, 8.77, 0.72], "O99": [10.35, 7.37, 3.17], "O100": [0.09, 10.6, 7.09], "O101": [2.34, 2.74, 2.95], "O102": [8.15, 2.97, 0.99], "O103": [11.69, 1.76, 6.62], "O104": [8.92, 8.48, 7.31], "Ce105": [6.61, 9.13, 8.41]}}, "gap_in_hse06_ev": 4.67, "gap_in_r2scan_ev": 3.67, "levels": [{"charges": "+1/0", "above_valence_edge_in_hse06_ev": 2.54, "below_conduction_edge_in_hse06_ev": 2.13, "above_valence_edge_in_r2scan_ev": 2.22}, {"charges": "0/−1", "above_valence_edge_in_hse06_ev": 4.15, "below_conduction_edge_in_hse06_ev": 0.51, "above_valence_edge_in_r2scan_ev": 3.34, "notes_on_hse06": ["Here a carrier lies mainly on the film's atoms beyond the defect's first neighbours at charge −1, in a trap that the film has anyway or that the defect made."]}], "vertical_levels": [{"from_charge": "+1", "to_charge": "0", "above_valence_edge_in_hse06_ev": 3.97, "below_conduction_edge_in_hse06_ev": 0.7}, {"from_charge": "0", "to_charge": "+1", "above_valence_edge_in_hse06_ev": 1.15, "below_conduction_edge_in_hse06_ev": 3.52}], "states_in_hse06": [{"charge": "+1", "unpaired_electrons": 0, "lowest_of_the_charges_tried_at_fermi_levels": "below 2.54 eV", "formation_energy_in_r2scan_ev": -2.13, "correction_included_in_hse06_ev": 0.06, "bonds_of_the_added_Ce": "O at 2.10, O at 2.14, O at 2.21, O at 2.24, O at 2.34 Å", "unpaired_electrons_tried_in_either_method": [0], "starts": {"HSE06": 2, "r²SCAN": 7}, "largest_force_ev_per_angstrom": 0.033, "relaxed_positions_of_atoms_that_moved_over_0.15_angstrom": {"La1": [8.38, 1.25, 2.44], "La3": [0.15, 2.49, 2.28], "La4": [4.1, 11.4, 10.69], "La7": [10.65, 0.09, 5.35], "La18": [5.11, 8.37, 4.98], "La19": [2.82, 5.19, 3.38], "La20": [1.48, 2.23, 5.39], "La31": [4.11, 1.76, 2.14], "La37": [7.89, 10.81, 4.85], "O46": [5.82, 7.46, 7.19], "O47": [6.4, 10.61, 6.94], "O53": [2.61, 3.8, 6.73], "O56": [3.53, 6.55, 5.09], "O57": [8.3, 0.59, 4.64], "O62": [7.99, 8.31, 10.06], "O63": [5.14, 2.7, 0.31], "O65": [5.92, 10.24, 9.86], "O88": [2.05, 1.29, 0.98], "O89": [5.79, -0.45, 0.05], "O95": [4.51, 6.76, 11.4], "O97": [10.12, 2.5, 3.21], "O100": [0.07, 10.76, 7.01], "O101": [2.57, 2.89, 3.35], "Ce105": [6.83, 9.07, 8.31]}}, {"charge": "0", "unpaired_electrons": 1, "carriers": "on or beside the defect", "lowest_of_the_charges_tried_at_fermi_levels": "above 2.54 eV and below 4.15 eV", "formation_energy_in_r2scan_ev": 0.08, "bonds_of_the_added_Ce": "O at 2.27, O at 2.29, O at 2.31, O at 2.40, O at 2.48 Å", "atoms_with_most_spin": [{"atom": "Ce105", "spin": 1.0}], "unpaired_electrons_tried_in_either_method": [1], "starts": {"HSE06": 3, "r²SCAN": 12}, "largest_force_ev_per_angstrom": 0.029, "relaxed_positions_of_atoms_that_moved_over_0.15_angstrom": {"La1": [8.35, 1.24, 2.44], "La3": [0.14, 2.47, 2.28], "La4": [4.1, 11.44, 10.73], "La7": [10.64, 0.08, 5.35], "La19": [2.8, 5.17, 3.34], "La20": [1.5, 2.19, 5.37], "La31": [4.13, 1.72, 2.12], "O48": [0.58, 9.67, 2.41], "O57": [8.28, 0.58, 4.65], "O65": [5.91, 10.35, 9.99], "O88": [2.07, 1.27, 0.96], "O89": [5.75, -0.35, 0.14], "O97": [10.1, 2.48, 3.2], "O100": [0.05, 10.76, 7.02], "O101": [2.58, 2.87, 3.33], "Ce105": [6.77, 9.09, 8.28]}}, {"charge": "−1", "unpaired_electrons": 2, "carriers": "some trapped elsewhere in the film", "lowest_of_the_charges_tried_at_fermi_levels": "above 4.15 eV", "formation_energy_in_r2scan_ev": 3.42, "correction_included_in_hse06_ev": 0.06, "bonds_of_the_added_Ce": "O at 2.27, O at 2.30, O at 2.32, O at 2.39, O at 2.47 Å", "atoms_with_most_spin": [{"atom": "Ce105", "spin": 1.0}, {"atom": "La19", "spin": 0.16, "from_the_added_atom_angstrom": 7.3, "bonds": "O at 2.28, O at 2.30, O at 2.32, O at 2.34, O at 3.12 Å"}, {"atom": "La18", "spin": 0.15, "from_the_added_atom_angstrom": 3.9, "bonds": "O at 2.32, O at 2.41, O at 2.44, O at 2.46, O at 2.53, O at 2.64 Å"}, {"atom": "La35", "spin": 0.13, "from_the_added_atom_angstrom": 7.7, "bonds": "O at 2.35, O at 2.36, O at 2.45, O at 2.45, O at 2.54, O at 2.87 Å"}], "unpaired_electrons_tried_in_either_method": [2], "starts": {"HSE06": 3, "r²SCAN": 11}, "failed_starts_in_either_method": {"It passed its time limit.": 1}, "largest_force_ev_per_angstrom": 0.027, "relaxed_positions_of_atoms_that_moved_over_0.15_angstrom": {"La1": [8.27, 1.19, 2.43], "La3": [0.15, 2.42, 2.29], "La4": [4.09, 11.44, 10.74], "La19": [2.97, 5.2, 3.33], "La31": [4.1, 1.72, 2.11], "O52": [0.47, 0.45, 3.71], "O56": [3.16, 6.63, 5.12], "O57": [8.15, 0.59, 4.65], "O63": [5.12, 2.75, 0.31], "O65": [5.9, 10.35, 9.99], "O76": [7.89, 4.6, 4.24], "O88": [2.04, 1.24, 0.97], "O89": [5.74, -0.34, 0.16], "O97": [10.14, 2.22, 3.29], "O101": [2.55, 2.92, 3.28], "Ce105": [6.76, 9.08, 8.28]}}]}